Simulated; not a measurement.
{"film": "Ir", "face": "Ir(111)", "precursor": "Ir(acac)3", "co_reactants": ["HI", "H2"], "abbreviations": {"Hacac": "acetylacetone (enol), C5H8O2", "acac": "acetylacetonate, C5H7O2"}, "about": "A calculated cycle of thermal atomic layer deposition (ALD), in growth on one face of the film itself, so it says nothing of nucleation on another material. Its values are calculated, and use a measurement only where they say so. The precursor and the process may never have been tried, and volatility wasn't calculated. * marks an adsorbed species, (g) a gas and (s) a solid. Formulas show which atoms are joined, and no multiple bonds.", "caveat": "In rev-vdW-DF2's tests of this slab with Cl, CO and an adatom, a finer k-mesh than the energies' moved an energy of adsorption by up to 0.02 eV (1.0%), a wider cell (where the site was the same) by 0.05 eV (2.3%), and more held layers by 0.06 eV (2.9%), where the percentages are of those energies' mean size.", "series": ["Thermal ALD on Ir(111) with HI and then H2, in which the metal's precursor changes", "Thermal ALD on Ir(111) from Ir(acac)3, in which the co-reactant changes", "Thermal ALD from Ir(acac)3 and HI and then H2, in which the film or its face changes"], "conditions": "Ir(acac)3 at 10 Pa for 2 s, then HI at 100 Pa for 10 s, then H2 at 100 Pa for 10 s, each followed by 5 s in vacuum.", "method": {"slab": "The slab was cut from the crystal at rev-vdW-DF2's lattice (a = 3.859 Å), and is 11.1 Å thick, with its lowest 67% of atoms held.", "dft": "Plane-wave PAW DFT in our DFT code. Each adsorbed fragment and each step was calculated alone on a slab about 11 to 14 Å wide. Learned potentials proposed poses and paths, and rev-vdW-DF2 gave the structures and the adsorbates' harmonic vibrations. r²SCAN+rVV10, optB88-vdW and RPBE are single points on those. optB88-vdW is close kin to rev-vdW-DF2, so their agreement shows little. RPBE has no dispersion, and can leave a molecule unbound on those structures, which acts as a false barrier to its landing, so its kinetics means little for bulky precursors.", "network": "The steps were listed by rule: the loss of each ligand, the scissions of small fragments, chosen transfers of H and of ligands, and the ways to volatile products. A step outside that list may be faster. A metal complex or silane that any of our cycles doses is taken only in the pose in which it lands, even where a step makes it on the face. Some have a form that is lower by 0.2 to about 2 eV, so such a step can be far too slow. A larger ligand breaks down only by the one or two routes that a rough search with the learned potential PET-MAD found easiest, and takes H in one order. That choice matters: for one Ru precursor, adding other cycles' carbon fragments cut the growth 7 to 600 times, and the precursor's own deposition thousands of times.", "rates": "Harmonic transition-state theory, on the adsorbates' own modes less a saddle's lowest, with those under 50 cm⁻¹ raised to that, and ideal gases with their full entropy. There's no tunnelling, and equivalent paths count once. Diffusion and a molecule's landing in its adsorbed state are assumed to have no barrier. An atom joins or leaves a solid, with no barrier, as a bare adatom. On a flat face a lone one usually lies well above the solid, so the last ligand may leave more easily at a real step or island. A metal atom can also do so with one of the face's O, as at a kink, and in a further run with one halogen. Either can give etching, which may or may not be real. Where DFT's layers of a compound film's own elements, or of Al or Zn, gather into islands, atoms also pass straight between those and the solids, which can speed etching as well as growth, though a step's values are a lone adatom's. Other atoms first have to leave theirs.", "simulation": "Our own mean-field rate equations, with 15 sites a nm² and nothing fitted to measurements, ran from the clean face for up to 100 cycles. Residues can go on building up for thousands, so even a growth that isn't marked as still changing may later fall, or stop. By-products never return, one with a metal, Si or B but no C or H leaves no faster than its vapour pressure in that functional allows (where it isn't also a reactant, and the calculated solids and 100 Pa of O2 can make it up; RPBE's is often many powers of ten above the others', and can give false etching), and the face keeps its structure. In a cycle, residues stay on top and block the face, and a solid that their chemical potentials favour is only noted. The precursor was also run by itself, on the steps that all its cycles on this face share, and once more with its metal's carbides, nitrides, oxides and phosphides free to grow and one atomic layer of the film within reach. Any carbon of its own can also become graphite, with no barrier, in a third such run, and in no other. In those three its own O, and its N except on a nitride, are crowded as its other fragments are. No other solid has a surface of its own, so the model can miss the growth of an oxide that ends a real window. The cycles ended sooner only where they repeated exactly, or were very slow to integrate. Any others are marked as still changing if their deposit varied by over 5% plus 0.005 atoms a nm² in the last 30, unless they swing. A swing's mean can depend on the time steps. Bare foreign adatoms that are under 1e-20 a site name no solid, unless the face also holds islands of them, or bare carbon chains.", "crowding": "A fragment's binding weakens as in DFT's layers of it, or of one with the same two or more atoms other than H, and steeply beyond the densest, which a small cell can make too sharp for a large ligand. Any other, and NH3, is raised by the layer's spreading pressure times its van der Waals footprint, and if it's volatile by at most its binding. Any attraction in DFT's layers is left out, unless single atoms gather into islands. A gas with a calculated vapour pressure counts as volatile above 1e-4 Pa, a sharp switch that can itself start or stop the growth. Only this cycle's own layers lend their curves, so another cycle on this face may crowd the same fragment differently. A molecule that may lie on top of the layer takes almost no room, so one that evaporates slowly can pile up past a layer. A metal complex's saddle is raised as its reactants are, and any other by the mean of its two sides. There are no hydrogen bonds between unlike species, so NH3 and H2O are hindered too much. In 5678 of our rev-vdW-DF2 calculations of a fragment or a saddle in a layer of another, made after this rule was chosen, the mean rise was 0.52 eV, and 0.80 eV by this rule, whose mean error was 0.50 eV (77% of the rises' mean size). 40% of those layers were of O, CO, Cl or F, and 75% on pure metals. A full layer can jam, since a step's products need their whole size in it, which can give a false lack of growth. Growth can be very sensitive to those sizes: making one residue 7% smaller cut one cycle's a hundredfold, and giving fragments that differ only in H their own sizes, in place of one, moved some onsets by over 200 K, in several functionals alike. The model also assumes that H crowds only H, that bare metal atoms crowd only each other, that a co-reactant's own O, N, halogen, Si, B, Al or Zn species crowd only each other (but for O beside a halide or oxide precursor), and that all the rest crowd each other. In DFT's layers those groups do crowd each other. The assumption stands in for a real layer's defects and for reactions on top of it, so the groups' amounts can add up to more than a real face holds. One further run has a single group. Where a layer was calculated in two cells, and its lone fragment binds more strongly in the wider one than in the narrower, that gain is left out, as is any smaller repulsion."}, "checks_against_measurements": ["This model missed our pass mark against published processes (70% of each outcome right, and temperatures within 50 K, better than guessing their median and 75% in order). So did an earlier version, whose cases guided its changes. It ran at its own doses, on flat faces, and is fitted to no case, but wasn't built blind to any. Growth counted, self-limited or not, at any temperature that the paper tried, unless one foreign solid stayed favoured. The figures are rev-vdW-DF2's. Its new cases are too few for a pass. Of 6 processes that grew the metal, it grew it in 3, but all of those are just old cases with one more dose. In 6 that grew an oxide or a nitride, it grew no metal, but nothing else either. For 7 precursors, its temperatures of decomposition were a mean 219 K from the published ones (42% of the absolute temperature; +162 K with its sign), or 120 K (23%; +40 K) if their carbon can become graphite, against 85 K for guessing their median. Many of the published ones are only upper bounds, and one is disputed. On the old cases, which are no test of the changes, it grew the metal in 19 of the 24 that did (RPBE in 4, and rev-vdW-DF2 in 2 if every adsorbate crowds every other), and wrongly in 3 of the 11 that didn't. It was off by 78 K (16%; +58 K) in 18 lowest reported temperatures of growth, against 47 K for guessing, and by 267 K (50%; +255 K) in 8 of decomposition, or 126 K (24%; +37 K) with graphite, against 86 K. Temperatures outside 50 to 650 °C count as those ends, and without graphite 9 of the 15 precursors didn't decompose below 650 °C. Most of the processes that grew the metal burn the ligands of Ru, Rh or Ir, and none confirms the model's growth from a chloride, or of a silicide or an aluminide.", "Against the tabulated enthalpies of 26 whole reactions of 12 precursors (halides, carbonyls and RuO₄), for each molecule of precursor, the mean absolute error was 1.57 eV (47% of the mean size) in rev-vdW-DF2, 1.59 (47%) in r²SCAN+rVV10, 1.94 (57%) in optB88-vdW and 1.76 (52%) in RPBE. Every one was too far uphill in every method, so the methods' spread doesn't show this error. VASP repeated three of them in all but RPBE, and was a further 0.05 to 0.36 eV uphill (2% to 13% of the error). In rev-vdW-DF2, 93 differences between them of over 0.3 eV (5.1 on average) were 15% off, and 95% had the right sign. So rev-vdW-DF2 missed our pass mark (0.5 eV and 15%). For 3 that burn two precursors' ligands, the mean absolute error was 5.53 eV (8.9% of the mean size) in rev-vdW-DF2, 4.46 (7.1%) in r²SCAN+rVV10, 5.67 (9.1%) in optB88-vdW and 4.88 (7.8%) in RPBE. So rev-vdW-DF2 missed our pass mark (the same).", "Against 15 barriers of small molecules on Ru, Rh, Ir and NiAl, derived from measurements (three are those of functionals that match molecular beams, one of them RPBE), the mean absolute error was 0.41 eV (46% of the mean size) in rev-vdW-DF2, 0.50 (55%) in r²SCAN+rVV10, 0.35 (39%) in optB88-vdW and 0.16 (18%) in RPBE. On average rev-vdW-DF2 put the 7 from the gas 0.56 eV (77%) too low, the 5 splittings on the surface 0.29 eV (31%) too low and the 3 recombinations 0.28 eV (22%) too high. In rev-vdW-DF2, 29 differences between them of over 0.2 eV (0.87 on average) were 58% off, and 86% had the right sign. So rev-vdW-DF2 missed our pass mark (0.2 eV and 25%, with differences under 50% off and 85% right in sign). RPBE met it. Trends between faces are barely tested. No measured case had a halogen, a precursor or a large ligand, or was on Mo or a silicide.", "Against 9 binding energies of H, O and small molecules on Ru, Rh and Ir, derived from measurements, the mean absolute error was 0.33 eV (29% of the mean size) in rev-vdW-DF2, 0.49 (43%) in r²SCAN+rVV10, 0.33 (29%) in optB88-vdW and 0.29 (25%) in RPBE. In rev-vdW-DF2, all of them were too strong. RPBE's error is mostly that of NH₃ and two alkanes, which it binds too weakly or not at all. In rev-vdW-DF2, 7 differences between them of over 0.2 eV (0.61 on average) were 25% off, and 100% had the right sign. So rev-vdW-DF2 missed our pass mark (0.2 eV and 25%, with differences under 50% off and 85% right in sign). Trends between faces are barely tested. No measured case had a halogen, a precursor or a large ligand, or was on Mo or a compound."], "this_network": {"fragments": 57, "steps": {"with a saddle": 80, "with an estimated top": 4, "dropped, since a fragment of theirs falls apart by itself": 3}, "layers": 12}, "how_steps_are_given": "Each functional's list is the reaction energy and the barrier (electronic, in eV), and log10 of the rate constant per second at 200, 300 and 400 °C. All are for the bare face, and count from reactants that lie apart, so crowding changes them. A rate is the constant times each reactant's coverage, and a landing's is for one site at its dose's pressure. The bonds and the prefactor are rev-vdW-DF2's, and the prefactor goes with the electronic barrier at 300 °C. The lists of fastest steps rank only scissions, chosen transfers and desorption, and not additions or most other reverse steps, which may be faster.", "cycle": {"simulation": "rev-vdW-DF2's at 325 °C", "outcome": "self-limited growth, with solid C favoured", "its last cycle's balance for each Ir atom, to two figures, without traces but with side reactions, which an endless supply of gas can make huge": "Ir(acac)3(g) + 600000 HI(g) → Ir(s) + 0.39 C2H4(g) + 6 CO(g) + 300000 H2(g) + 300000 I2(g) + 8.2 CH4(g) + 8.2 I(g)", "doubt": "For its gases to leave at 325 °C, the model's crowding has to weaken their binding: I2's by at least 1.9 eV and I's by at least 1.3 eV. On a real face they may stay, or react in another way.", "route": "One closed route along that cycle's net flows, for one unit of Ir. Others run beside it, so its net reaction needn't be the balance. On balance this route takes up no HI.", "net": {"reaction": "Ir(acac)3(g) + 15/2 H2(g) → Ir(s) + 6 CO(g) + 9 CH4(g)", "electronic energy, and free energy at 200, 300 and 400 °C with each gas at 1 bar, in eV": {"rev-vdW-DF2": [-0.77, -5.93, -7.07, -8.17], "r²SCAN+rVV10": [-0.9, -6.06, -7.2, -8.3], "optB88-vdW": [-0.89, -6.05, -7.19, -8.29], "RPBE": [-3.91, -9.07, -10.21, -11.31]}, "agreement": "The functionals agree on the sign at 300 °C, where they differ by up to 3.14 eV, or 40% of its mean size.", "by_other_methods": {"about": "Enthalpy at 298 K, partly from measurement. The gases and the solid's free atoms are in each method, in Gaussians, with rev-vdW-DF2's vibrations. The atoms condense by their elements' measured enthalpies of sublimation (CRC Handbook, 2000), and a compound forms from its elements in rev-vdW-DF2. It has no spin–orbit coupling, whose lowering of a heavy atom would put deposition further downhill. No rate or simulation uses it. Against the tabulated enthalpies of 12 reductions of gaseous halides and oxides by H₂, the mean absolute error was 0.46 eV (20% of the mean size) in ωB97M-V, 0.55 (23%) in ωB97M(2) and 0.35 (15%) in CCSD(T). So ωB97M-V missed our pass mark (0.5 eV and 15%). On the 26 reactions by which the slabs' methods were checked, the mean absolute error was 0.72 eV (21% of the mean size) in ωB97M-V, 0.85 (25%) in ωB97M(2) and 0.32 (9.4%) in CCSD(T). On the 3 that burn ligands, the mean absolute error was 1.68 eV (2.7% of the mean size) in ωB97M-V, 1.68 (2.7%) in ωB97M(2) and 0.32 (2.1%) in CCSD(T) (on the 1 that gave a value). No scored case had Rh or Ir.", "enthalpy_at_25_°C_eV": {"ωB97M-V": -2.85, "ωB97M(2)": -2.47}}}, "doses": [{"dose": "Ir(acac)3", "sum": "Ir(acac)3(g) → Ir(s) + 6 CO(g) + 6 H2(g) + 9 CH*", "steps": [{"step": "Ir(acac)3(g) → Ir(acac)3*", "rev-vdW-DF2": [-2.22, 0.0, 3.6, 3.5, 3.5], "r²SCAN+rVV10": [-3.06, 0.0, 3.6, 3.5, 3.5], "optB88-vdW": [-2.22, 0.0, 3.6, 3.5, 3.5], "RPBE": [1.53, 1.53, -22.2, -19.4, -17.3]}, {"step": "Ir(acac)3* → Ir(CH3C(O)CC(CH3)O)(acac)2* + H*", "rev-vdW-DF2": [-0.91, 0.5, 9.5, 10.2, 10.7], "r²SCAN+rVV10": [-1.14, 0.5, 9.6, 10.3, 10.8], "optB88-vdW": [-0.9, 0.57, 8.8, 9.6, 10.2], "RPBE": [0.07, 0.55, 9.0, 9.8, 10.4], "bonds_at_the_saddle": "C–H 1.54 Å", "log10_prefactor": 14.6}, {"step": "Ir(CH3C(O)CC(CH3)O)(acac)2* → Ir(acac)2* + CH3C(O)CC(CH3)O*", "rev-vdW-DF2": [-0.49, 0.66, 6.4, 7.6, 8.5], "r²SCAN+rVV10": [-0.49, 0.75, 5.4, 6.8, 7.8], "optB88-vdW": [-0.45, 0.67, 6.3, 7.6, 8.4], "RPBE": [-1.0, 0.49, 8.2, 9.1, 9.8], "bonds_at_the_saddle": "Ir–O 3.27 Å", "log10_prefactor": 13.4}, {"step": "Ir(acac)2* → Ir(CH3C(O)CC(CH3)O)(acac)* + H*", "rev-vdW-DF2": [-0.8, 0.57, 8.1, 8.8, 9.3], "r²SCAN+rVV10": [-0.83, 0.56, 8.3, 8.9, 9.4], "optB88-vdW": [-0.54, 0.87, 5.0, 6.2, 7.1], "RPBE": [-0.56, 1.08, 2.8, 4.4, 5.5], "bonds_at_the_saddle": "C–H 1.50 Å", "log10_prefactor": 13.9}, {"step": "Ir(CH3C(O)CC(CH3)O)(acac)* → Ir(acac)* + CH3C(O)CC(CH3)O*", "rev-vdW-DF2": [0.24, 0.96, 4.0, 5.8, 7.1], "r²SCAN+rVV10": [0.2, 0.96, 4.0, 5.8, 7.1], "optB88-vdW": [0.21, 0.89, 4.7, 6.5, 7.6], "RPBE": [-0.28, 0.7, 6.8, 8.2, 9.1], "bonds_at_the_saddle": "Ir–O 2.69 Å", "log10_prefactor": 14.3}, {"step": "Ir(acac)* → Ir(CH3C(O)CC(CH3)O)* + H*", "rev-vdW-DF2": [-0.18, 0.9, 5.1, 6.5, 7.6], "r²SCAN+rVV10": [-0.25, 0.91, 4.9, 6.4, 7.5], "optB88-vdW": [-0.1, 0.95, 4.4, 6.0, 7.2], "RPBE": [0.08, 1.09, 3.0, 4.9, 6.1], "bonds_at_the_saddle": "C–H 1.50 Å", "log10_prefactor": 14.4}, {"step": "Ir(CH3C(O)CC(CH3)O)* → Ir* + CH3C(O)CC(CH3)O*", "rev-vdW-DF2": [0.32, 0.93, 3.7, 5.5, 6.7], "r²SCAN+rVV10": [0.33, 0.97, 3.3, 5.1, 6.4], "optB88-vdW": [0.27, 0.83, 4.8, 6.3, 7.4], "RPBE": [0.18, 0.78, 5.3, 6.7, 7.8], "bonds_at_the_saddle": "Ir–O 2.68 Å", "log10_prefactor": 13.6}, {"step": "CH3C(O)CC(CH3)O* → CH3C(C)O* + CH3CO*", "times": "3", "rev-vdW-DF2": [-0.19, 0.73, 5.0, 6.3, 7.1], "r²SCAN+rVV10": [-0.17, 0.74, 4.9, 6.2, 7.1], "optB88-vdW": [-0.17, 0.83, 4.0, 5.4, 6.4], "RPBE": [-0.48, 0.88, 3.5, 5.0, 6.0], "bonds_at_the_saddle": "C–C 1.90 Å", "log10_prefactor": 12.7}, {"step": "CH3C(C)O* → CH3CO* + C*", "times": "3", "rev-vdW-DF2": [-0.16, 0.63, 5.1, 6.3, 7.0], "r²SCAN+rVV10": [-0.36, 0.52, 6.3, 7.2, 7.8], "optB88-vdW": [-0.11, 0.71, 4.3, 5.6, 6.5], "RPBE": [0.12, 0.95, 1.7, 3.4, 4.6], "bonds_at_the_saddle": "C–C 1.96 Å", "log10_prefactor": 11.8}, {"step": "CH3CO* → CH2CO* + H*", "times": "6", "rev-vdW-DF2": [0.23, 0.95, 3.2, 4.7, 5.8], "r²SCAN+rVV10": [0.11, 0.88, 3.9, 5.4, 6.4], "optB88-vdW": [0.33, 1.08, 1.8, 3.5, 4.8], "RPBE": [0.49, 1.19, 0.6, 2.6, 4.0], "bonds_at_the_saddle": "C–H 1.48 Å", "log10_prefactor": 13.1}, {"step": "CH2CO* → CHCO* + H*", "times": "6", "rev-vdW-DF2": [-0.23, 0.38, 10.8, 11.3, 11.7], "r²SCAN+rVV10": [-0.17, 0.45, 10.1, 10.7, 11.2], "optB88-vdW": [-0.22, 0.42, 10.3, 10.9, 11.4], "RPBE": [-0.35, 0.26, 12.1, 12.4, 12.6], "bonds_at_the_saddle": "C–H 1.43 Å", "log10_prefactor": 14.7}, {"step": "CHCO* → CO* + CH*", "times": "6", "rev-vdW-DF2": [-1.31, 0.41, 9.4, 10.1, 10.6], "r²SCAN+rVV10": [-1.49, 0.37, 9.9, 10.5, 10.9], "optB88-vdW": [-1.3, 0.44, 9.2, 9.9, 10.4], "RPBE": [-1.37, 0.39, 9.6, 10.3, 10.8], "bonds_at_the_saddle": "C–C 1.66 Å", "log10_prefactor": 13.7}, {"step": "CO* → CO(g)", "times": "6", "rev-vdW-DF2": [2.18, 2.18, -6.5, -2.7, 0.0], "r²SCAN+rVV10": [2.43, 2.43, -9.2, -4.8, -1.8], "optB88-vdW": [2.13, 2.13, -6.0, -2.3, 0.4], "RPBE": [1.8, 1.8, -2.5, 0.7, 2.9], "log10_prefactor": 16.5}, {"step": "C* + H* → CH*", "times": "3", "rev-vdW-DF2": [-0.47, 0.63, 6.5, 7.6, 8.4], "r²SCAN+rVV10": [-0.37, 0.68, 6.0, 7.2, 8.1], "optB88-vdW": [-0.5, 0.66, 6.2, 7.3, 8.2], "RPBE": [-0.54, 0.62, 6.6, 7.7, 8.5], "bonds_at_the_saddle": "C–H 1.53 Å", "log10_prefactor": 13.2}, {"step": "2 H* → H2*", "times": "6", "rev-vdW-DF2": [0.96, 1.01, 4.0, 6.0, 7.3], "r²SCAN+rVV10": [1.18, 1.19, 2.2, 4.4, 6.0], "optB88-vdW": [0.88, 0.95, 4.7, 6.5, 7.8], "RPBE": [0.77, 0.93, 4.9, 6.7, 7.9], "bonds_at_the_saddle": "H–H 0.76 Å", "log10_prefactor": 14.9}, {"step": "H2* → H2(g)", "times": "6", "rev-vdW-DF2": [0.05, 0.05, 11.1, 11.0, 11.0], "r²SCAN+rVV10": [0.06, 0.06, 11.0, 10.9, 10.9], "optB88-vdW": [0.06, 0.06, 11.0, 10.9, 10.9], "RPBE": [-0.02, 0.0, 11.8, 11.6, 11.5], "log10_prefactor": 11.4}, {"step": "Ir* → Ir(s)", "reaction_energy_eV": {"rev-vdW-DF2": -1.83, "r²SCAN+rVV10": -1.93, "optB88-vdW": -1.73, "RPBE": -1.72}}]}, {"dose": "H2", "sum": "27/2 H2(g) + 9 CH* → 9 CH4(g)", "steps": [{"step": "H2(g) → H2*", "times": "27/2", "rev-vdW-DF2": [-0.05, 0.0, 5.8, 5.7, 5.7], "r²SCAN+rVV10": [-0.06, 0.0, 5.8, 5.7, 5.7], "optB88-vdW": [-0.06, 0.0, 5.8, 5.7, 5.7], "RPBE": [0.02, 0.02, 5.8, 5.7, 5.7]}, {"step": "H2* → 2 H*", "times": "27/2", "rev-vdW-DF2": [-0.96, 0.06, 10.7, 10.8, 10.9], "r²SCAN+rVV10": [-1.18, 0.0, 11.3, 11.3, 11.3], "optB88-vdW": [-0.88, 0.07, 10.6, 10.7, 10.8], "RPBE": [-0.77, 0.16, 9.6, 9.9, 10.1], "bonds_at_the_saddle": "H–H 0.76 Å", "log10_prefactor": 11.3}, {"step": "CH* + H* → CH2*", "times": "9", "rev-vdW-DF2": [0.74, 0.82, 3.5, 5.1, 6.3], "r²SCAN+rVV10": [0.85, 0.91, 2.5, 4.3, 5.6], "optB88-vdW": [0.67, 0.78, 3.9, 5.5, 6.5], "RPBE": [0.67, 0.77, 4.0, 5.5, 6.6], "bonds_at_the_saddle": "C–H 1.13 Å", "log10_prefactor": 12.3}, {"step": "CH2* + H* → CH3*", "times": "9", "rev-vdW-DF2": [0.09, 0.4, 8.4, 9.2, 9.7], "r²SCAN+rVV10": [0.17, 0.41, 8.4, 9.1, 9.7], "optB88-vdW": [0.0, 0.43, 8.1, 8.9, 9.5], "RPBE": [-0.06, 0.39, 8.6, 9.3, 9.8], "bonds_at_the_saddle": "C–H 1.51 Å", "log10_prefactor": 12.7}, {"step": "CH3* + H* → CH4*", "times": "9", "rev-vdW-DF2": [0.13, 0.71, 5.5, 6.8, 7.7], "r²SCAN+rVV10": [0.25, 0.75, 5.1, 6.5, 7.4], "optB88-vdW": [0.08, 0.77, 4.9, 6.3, 7.3], "RPBE": [-0.22, 0.69, 5.7, 7.0, 7.9], "bonds_at_the_saddle": "C–H 1.51 Å", "log10_prefactor": 13.0}, {"step": "CH4* → CH4(g)", "times": "9", "rev-vdW-DF2": [0.14, 0.14, 11.4, 11.5, 11.5], "r²SCAN+rVV10": [0.19, 0.19, 10.9, 11.0, 11.1], "optB88-vdW": [0.18, 0.18, 11.0, 11.1, 11.2], "RPBE": [-0.09, 0.0, 13.0, 13.1, 13.1], "log10_prefactor": 12.7}]}]}, "competing_reactions": {"fastest_steps_of_each_reactant_and_ligand": {"Ir(acac)3*": [{"step": "Ir(acac)3* → Ir(CH3C(O)CC(CH3)O)(acac)2* + H*", "values": "as above"}, {"step": "Ir(acac)3* → Ir(acac)3(g)", "rev-vdW-DF2": [2.22, 2.22, -1.2, 3.0, 5.9], "r²SCAN+rVV10": [3.06, 3.06, -10.1, -4.4, -0.3], "optB88-vdW": [2.22, 2.22, -1.2, 3.0, 5.9], "RPBE": [-1.53, 0.0, 13.0, 13.1, 13.1], "log10_prefactor": 22.5}, {"step": "Ir(acac)3* + H* → Ir(acac)2* + Hacac*", "note": "Its top isn't a converged saddle, but is held where a learned potential's was.", "rev-vdW-DF2": [-0.9, -0.5, 2.1, 3.9], "r²SCAN+rVV10": [-1.02, -0.5, 2.0, 3.8], "optB88-vdW": [-0.87, 1.56, -1.8, 1.0, 2.9], "RPBE": [-0.32, 2.11, -7.6, -3.8, -1.2], "log10_prefactor": 14.7}], "HI*": [{"step": "HI* → H* + I*, with no saddle by assumption", "note": "Many starts of HI* fell apart as they relaxed on the learned potential PET-MAD, so the simulation lets it split and rejoin with no saddle, beside any path that has one. DFT didn't test that.", "reaction_energy_eV": {"rev-vdW-DF2": -1.79, "r²SCAN+rVV10": -2.01, "optB88-vdW": -1.71, "RPBE": -1.63}}, {"step": "HI* → HI(g)", "rev-vdW-DF2": [0.71, 0.71, 7.5, 8.7, 9.5], "r²SCAN+rVV10": [0.86, 0.86, 5.9, 7.3, 8.3], "optB88-vdW": [0.7, 0.7, 7.6, 8.8, 9.5], "RPBE": [0.08, 0.08, 13.0, 13.1, 13.1], "log10_prefactor": 14.9}, {"step": "acac* + HI* → Hacac* + I*", "note": "Its top isn't a converged saddle, but is held where a learned potential's was.", "rev-vdW-DF2": [-1.68, 0.65, 5.9, 7.1, 7.9], "r²SCAN+rVV10": [-1.89, 0.71, 5.3, 6.6, 7.5], "optB88-vdW": [-1.6, 0.61, 6.4, 7.5, 8.2], "RPBE": [-1.48, 0.7, 5.5, 6.7, 7.6], "log10_prefactor": 12.8}], "H2*": [{"step": "H2* → H2(g)", "values": "as above"}, {"step": "H2* → 2 H*", "values": "as above"}], "acac*": [{"step": "acac* → CH3C(O)CC(CH3)O* + H*", "rev-vdW-DF2": [-0.39, 0.5, 9.4, 10.2, 10.7], "r²SCAN+rVV10": [-0.48, 0.52, 9.2, 10.0, 10.5], "optB88-vdW": [-0.36, 0.51, 9.2, 10.0, 10.6], "RPBE": [-0.46, 0.32, 11.2, 11.7, 12.0], "bonds_at_the_saddle": "C–H 1.48 Å", "log10_prefactor": 14.5}, {"step": "acac* → CH3C(CH)O* + CH3CO*", "rev-vdW-DF2": [-0.71, 0.39, 9.1, 9.8, 10.3], "r²SCAN+rVV10": [-0.8, 0.41, 9.0, 9.7, 10.2], "optB88-vdW": [-0.7, 0.37, 9.3, 10.0, 10.4], "RPBE": [-0.94, 0.36, 9.5, 10.1, 10.6], "bonds_at_the_saddle": "C–C 2.10 Å", "log10_prefactor": 13.2}, {"step": "acac* + HI* → Hacac* + I*", "values": "as above"}]}, "the_precursor_alone": {"about": "One dose and purge of the precursor on the clean face at 400 °C, in rev-vdW-DF2's simulation.", "gases_given_off_less_taken_up_per_nm2": {"H2(g)": 4.9, "CO(g)": 2.9, "Ir(acac)3(g)": -0.48}, "left_on_each_nm2": {"C*": 4.0, "CH*": 0.16}, "one_of_its_routes": "Ir(acac)3(g) → Ir(s) + 6 CO(g) + 21/2 H2(g) + 9 C*", "steps": [{"step": "Ir(acac)3(g) → Ir(acac)3*", "values": "as above"}, {"step": "Ir(acac)3* → Ir(CH3C(O)CC(CH3)O)(acac)2* + H*", "values": "as above"}, {"step": "Ir(CH3C(O)CC(CH3)O)(acac)2* → Ir(acac)2* + CH3C(O)CC(CH3)O*", "values": "as above"}, {"step": "Ir(acac)2* → Ir(CH3C(O)CC(CH3)O)(acac)* + H*", "values": "as above"}, {"step": "Ir(CH3C(O)CC(CH3)O)(acac)* → Ir(acac)* + CH3C(O)CC(CH3)O*", "values": "as above"}, {"step": "Ir(acac)* → Ir(CH3C(O)CC(CH3)O)* + H*", "values": "as above"}, {"step": "Ir(CH3C(O)CC(CH3)O)* → Ir* + CH3C(O)CC(CH3)O*", "values": "as above"}, {"step": "CH3C(O)CC(CH3)O* → CH3C(C)O* + CH3CO*", "times": "3", "values": "as above"}, {"step": "CH3C(C)O* → CH3CO* + C*", "times": "3", "values": "as above"}, {"step": "CH3CO* → CH2CO* + H*", "times": "6", "values": "as above"}, {"step": "CH2CO* → CHCO* + H*", "times": "6", "values": "as above"}, {"step": "CHCO* → CO* + CH*", "times": "6", "values": "as above"}, {"step": "CO* → CO(g)", "times": "6", "values": "as above"}, {"step": "CH* → C* + H*", "times": "6", "rev-vdW-DF2": [0.47, 1.1, 2.6, 4.5, 5.8], "r²SCAN+rVV10": [0.37, 1.05, 3.2, 4.9, 6.2], "optB88-vdW": [0.5, 1.17, 1.9, 3.9, 5.3], "RPBE": [0.54, 1.17, 1.9, 3.9, 5.3], "bonds_at_the_saddle": "C–H 1.53 Å", "log10_prefactor": 14.2}, {"step": "2 H* → H2*", "times": "21/2", "values": "as above"}, {"step": "H2* → H2(g)", "times": "21/2", "values": "as above"}, {"step": "Ir* → Ir(s)", "values": "as above"}]}, "by_thermodynamics": {"about": "Each reactant's most favourable overall reaction by itself or with the film, whatever its rate, among the calculated solids and this network's gases, by rev-vdW-DF2's free energy at 300 °C.", "Ir(acac)3": {"reaction": "Ir(acac)3(g) → Ir(s) + 27/4 C(s) + 3 CO2(g) + 21/4 CH4(g)", "electronic energy, and free energy at 200, 300 and 400 °C with each gas at 1 bar, in eV": {"rev-vdW-DF2": [-4.68, -9.81, -10.78, -11.72], "r²SCAN+rVV10": [-4.52, -9.65, -10.61, -11.55], "optB88-vdW": [-4.56, -9.69, -10.65, -11.59], "RPBE": [-5.51, -10.64, -11.61, -12.55]}, "agreement": "The functionals agree on the sign at 300 °C, where they differ by up to 1.00 eV, or 9% of its mean size."}, "HI": "none", "H2": "none"}, "decomposition_in_the_gas": {"method": "Single points in Gaussian bases in our DFT code, on PBE0-D3(BJ) structures, for the single steps that a search with the learned potential OrbMol-v2 found likeliest. Saddles have transition-state theory's rates, and bonds that break without one a ceiling, from rejoining at every collision. The rates are for 10 Pa of the vapour in 100 Pa of N2, and are forward ones alone, so less is lost where the products rejoin. Surfaces, chains and routes of several steps aren't counted, and can be far faster. Against 5 measured rates of silanes' and aluminium alkyls' eliminations at high pressure, the rates were off by a mean factor of 18.1 in ωB97M-V, 19.8 in PBE0-D3(BJ) and 86.0 in r²SCAN-D4. As free-energy barriers, in ωB97M-V, 8 differences between them of over 0.2 eV (0.68 on average) were 29% off, and 100% had the right sign. So ωB97M-V missed our pass mark (tenfold, with differences under 50% off and 85% right in sign). No transition metal's rate was checked, nor the slowing at low pressure. These rates aren't in the simulation.", "Ir(acac)3": {"fastest_at_400_°C": "Ir(acac)3 → Ir(acac)2 + acac", "log10 of a ceiling on the calculated channels' forward rate per second at 200, 300 and 400 °C": {"ωB97M-V": [-12.3, -6.2, -2.0], "PBE0-D3(BJ)": [-11.5, -5.6, -1.4], "r²SCAN-D4": [-12.6, -6.5, -2.2], "ωB97M(2)": [-14.3, -7.9, -3.4]}}, "HI": {"fastest_at_400_°C": "HI → H + I", "log10 of a ceiling on the calculated channels' forward rate per second at 200, 300 and 400 °C": {"ωB97M-V": [-24.1, -18.8, -15.0], "PBE0-D3(BJ)": [-24.3, -18.9, -15.1], "r²SCAN-D4": [-24.6, -19.2, -15.3], "ωB97M(2)": [-24.9, -19.4, -15.6], "CCSD(T)": [-25.1, -19.6, -15.7]}}, "H2": {"fastest_at_400_°C": "H2 → 2 H", "log10 of a ceiling on the calculated channels' forward rate per second at 200, 300 and 400 °C": {"ωB97M-V": [-39.8, -31.6, -25.8], "PBE0-D3(BJ)": [-38.0, -30.1, -24.5], "r²SCAN-D4": [-39.4, -31.3, -25.6], "ωB97M(2)": [-39.8, -31.6, -25.8], "CCSD(T)": [-40.2, -31.9, -26.1]}}}}, "simulated_growth": {"about": "Simulated every 25 °C. Growth is the metal's atoms a nm² in the last cycle, and counts from 0.15. It's unlimited, as in chemical vapour deposition, if it's over 30 or if a dose of the precursor by itself still deposits over a quarter as much after 200 to 1,900 s of it, on the shared steps, which lack any traps or routes that this cycle's add. That deposit may then still be changing, by tenfold or more. What one reactant deposits otherwise is named at about that share, and etching is a net loss of the metal. Such rates assume an endless supply of gas. Self-limited growth needn't be saturated, since the cycle may clear the residues that stop a reactant by itself. A window is where growth is self-limited, the metal's share of the deposit is within 9 at.% of the film's, the precursor doesn't go on depositing with its residues, and no foreign solid is named. One is named only if it's favoured at the end of every dose (in unlimited growth, of the precursor's), among the elements and the incomplete set of compounds, nearly all binary, that were calculated. The face also has to hold over one atom a nm² of each of its foreign elements, even if only in whole ligands, so a solid may be favoured within a window too. Of several, the one that gains most for each of its atoms is named, though another may be more stable. All four functionals put every checked deposition from a halide, a carbonyl or RuO4 too far uphill, by about half of its enthalpy's mean size, so a lack of growth, or etching, may be false even where they agree.", "doubt": "The precursor's carbon has no sink in the model's main runs, so any that stays shuts the face, and limits the growth by assumption. A lack of deposition by the precursor alone, or a window's upper end, is therefore no sign that it's stable. In the other limit, if its carbon can also become graphite with no barrier, which may be too easy, the precursor alone first goes on depositing at 225 °C in rev-vdW-DF2. Only bare C atoms and chains become graphite, so any other fragments can jam the face, and delay that by over 100 K.", "rev-vdW-DF2": {"outcomes": {"50 to 150 °C": "no growth of Ir", "175 to 200 °C": "no growth of Ir, with solid C favoured", "225 to 650 °C": "self-limited growth, with solid C favoured"}, "°C": [100, 150, 200, 250, 300, 350, 400], "Ir in a cycle": [0, 0, 0.1, 0.38, 0.42, 0.31, 0.27], "Ir from the precursor alone, with no sink for its carbon": [0, 0, 0, 0, 0, 0, 0], "Ir from the precursor alone, if its residues can form solids, and its carbon graphite, with no barrier": [0, 0, 0.04, 0.46, 3.3, 21, 100], "C left in broken ligands by its first dose": [14, 13, 11, 7.3, 5.6, 4.8, 4.3], "at_200_°C_where_the_cycles_give_no_growth": {"left_on_each_nm2": {"CO*": 5.8, "I*": 4.9, "CH*": 0.076}, "most_limiting_step": "CO* → CO(g), in the dose and purge of HI. Its barrier on the bare face is 2.18 eV. Made ten times faster both ways, it raises the growth a few cycles later from 0.1 to 0.29, the most of 21 tried that pile up no residue. Over the last 20 of 200 more cycles the mean growth is 0.3 with that haste, and 0.1 without."}}, "r²SCAN+rVV10": {"outcomes": {"50 to 225 °C": "no growth of Ir", "250 to 650 °C": "self-limited growth"}, "°C": [100, 150, 200, 250, 300, 350, 400], "Ir in a cycle": [0, 0, 0.032, 0.58, 0.68, 0.74, 0.68], "Ir from the precursor alone, with no sink for its carbon": [0, 0, 0, 0, 0, 0, 0], "Ir from the precursor alone, if its residues can form solids, and its carbon graphite, with no barrier": [0, 0, 0.011, 0.15, 1.3, 10, 66], "earlier_cycles_that_did_grow_where_the_last_doesn't,_if_ten_or_more": {"225 °C": 33}, "C left in broken ligands by its first dose": [14, 14, 11, 8.3, 7.1, 7.4, 6.6], "at_225_°C_where_the_cycles_give_no_growth": {"left_on_each_nm2": {"CO*": 7.0, "I*": 6.5}, "most_limiting_step": "CO* → CO(g), in the dose and purge of Ir(acac)3. Its barrier on the bare face is 2.43 eV. Made ten times faster both ways, it raises the growth a few cycles later from 0.11 to 0.58, the most of 21 tried that pile up no residue. Over the last 20 of 200 more cycles the mean growth is 0.68 with that haste, and 0.11 without."}}, "optB88-vdW": {"outcomes": {"50 to 175 °C": "no growth of Ir, with solid C favoured", "200 to 550 °C": "self-limited growth, with solid C favoured", "575 to 650 °C": "self-limited growth"}, "°C": [100, 150, 200, 250, 300, 350, 400], "Ir in a cycle": [0, 0.0064, 0.2, 0.46, 0.52, 0.47, 0.32], "Ir from the precursor alone, with no sink for its carbon": [0, 0, 0, 0, 0, 0, 0], "Ir from the precursor alone, if its residues can form solids, and its carbon graphite, with no barrier": [0, 0, 0.055, 0.58, 4.2, 26, 120], "C left in broken ligands by its first dose": [14, 13, 12, 9.1, 7.1, 5.4, 4.2], "at_175_°C_where_the_cycles_give_no_growth": {"left_on_each_nm2": {"CO*": 6.7, "I*": 6.5, "CH*": 0.1}, "most_limiting_step": "CO* → CO(g), in the dose and purge of HI. Its barrier on the bare face is 2.13 eV. Made ten times faster both ways, it raises the growth a few cycles later from 0.044 to 0.18, the most of 29 tried that pile up no residue. Over the last 20 of 200 more cycles the mean growth is 0.19 with that haste, and 0.044 without."}}, "RPBE": {"outcomes": {"50 to 650 °C": "no growth of Ir"}, "°C": [100, 150, 200, 250, 300, 350, 400], "Ir in a cycle": [0, 0, 0, 0, 0, 0, 0], "Ir from the precursor alone, with no sink for its carbon": [0, 0, 0, 0, 0, 0, 0], "Ir from the precursor alone, if its residues can form solids, and its carbon graphite, with no barrier": [0, 0, 0, 0, 0, 0, 0], "C left in broken ligands by its first dose": [0, 0, 0, 0, 0, 0, 0], "at_400_°C_where_the_cycles_give_no_growth": {"left_on_each_nm2": {}}}, "rev-vdW-DF2, if every adsorbate crowds every other": {"50 to 400 °C": "no growth of Ir", "425 to 650 °C": "self-limited growth"}, "rev-vdW-DF2, if a metal atom can join or leave the film with one halogen, as at a kink": {"50 to 150 °C": "no growth of Ir", "175 to 200 °C": "no growth of Ir, with solid C favoured", "225 to 650 °C": "self-limited growth, with solid C favoured"}}, "one_simulated_cycle": {"about": "Cycle 4 of rev-vdW-DF2's simulation at 325 °C, on each nm². Only the largest amounts are given.", "doses": [{"dose": "Ir(acac)3", "gases_given_off_less_taken_up": {"H2(g)": 2.5, "CO(g)": 2.2, "Ir(acac)3(g)": -0.37}, "left_after_its_purge": {"I*": 3.9, "CH*": 2.8, "C*": 2.7, "CHC*": 0.062}}, {"dose": "HI", "gases_given_off_less_taken_up": {"HI(g)": -220000, "H2(g)": 110000, "I2(g)": 110000, "I(g)": 3.0, "C2H4(g)": 0.058, "CH4(g)": 0.013}, "left_after_its_purge": {"I*": 6.7, "CH*": 2.7, "C*": 2.7}}, {"dose": "H2", "gases_given_off_less_taken_up": {"H2(g)": -6.3, "CH4(g)": 3.0, "HI(g)": 2.8, "C2H4(g)": 0.087}, "left_after_its_purge": {"I*": 3.9, "C*": 2.3, "CH*": 0.071}}]}, "simulated_window_up_to_400_°C": {"rev-vdW-DF2": "none", "r²SCAN+rVV10": "250 to 400 °C", "optB88-vdW": "none", "RPBE": "none", "agreement": "The functionals disagree on whether there is one.", "rev-vdW-DF2, if every adsorbate crowds every other": "none", "rev-vdW-DF2, if a metal atom can join or leave the film with one halogen, as at a kink": "none", "what the precursor's own deposition leaves of each window if its carbon can also become graphite with no barrier": {"r²SCAN+rVV10": "250 °C"}, "self-limited growth, without the window's other conditions": {"rev-vdW-DF2": "225 to 400 °C", "r²SCAN+rVV10": "250 to 400 °C", "optB88-vdW": "200 to 400 °C", "RPBE": "none"}}}